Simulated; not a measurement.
{"formula": "Mg3Sb2", "space_group": "P-3m1", "property": "relaxed structure and ground state", "method": {"name": "PBE", "program": "dft", "in_general": "The crystal is relaxed with density functional theory in a plane-wave PAW code, using PBE, a GGA functional, with spin. DFT starts from a learned potential's guess (PET-MAD or PET-OMat) where that lies near the starting structure, and from the starting structure too where the guess goes far. A few collinear magnetic orders are tried wherever a moment survives, and the relaxation keeps the starting symmetry unless such an order lowers it. All this is at 0 K, for perfectly ordered crystals, without zero-point energy, spin–orbit coupling, a Hubbard U or long-range dispersion forces."}, "structure": {"cell": {"a": 4.597, "c": 7.267}, "sites": [["Mg", "1a", 0, 0, 0], ["Mg", "2d", "1/3", "2/3", 0.3677], ["Sb", "2d", "1/3", "2/3", 0.7743]], "relaxed_in": "PBE", "starting_structure": "a measured one from the Crystallography Open Database", "before_relaxation": {"space_group": "P-3m1", "cell": {"a": 4.573, "c": 7.229}, "sites": [["Mg", "1a", 0, 0, 0], ["Mg", "2d", "1/3", "2/3", 0.37], ["Sb", "2d", "1/3", "2/3", 0.765]]}}, "values": {"volume_Å3_per_atom": 26.6, "density_g_per_cm3": 3.95, "formation_energy_eV_per_atom": -0.376, "band_gap_eV": 0.1, "least_direct_gap_eV": 1.01, "magnetic_order": "none"}, "measured": ["Measured at an unlisted temperature: a = 4.573 Å and c = 7.229 Å (Zeitschrift für Physikalische Chemie, Abteilung B: Chemie der Elementarprozesse, Aufbau der Materie 21, 138, 1933; COD 1539534). Cells that old were often given in kX units, and so may be 0.2% too short. The relaxed volume is 1.6% larger. In the measured cell, the relaxed fractional coordinates put every atom within 0.07 Å of its measured place."], "notes_on_the_results": {"notes": ["Relaxed Mg₃Sb₂: space group P-3m1, 5 atoms in the primitive cell, 26.60 Å³ per atom, 3.95 g/cm³", "Neighbours: Mg1 has 6 Sb at 3.12 Å [octahedron, angles 85 to 95°]. Mg2 has 4 Sb (3 at 2.85 and 1 at 2.96 Å) and 3 Mg at 3.28 Å. Sb has 7 Mg (3 at 2.85, 1 at 2.96 and 3 at 3.12 Å).", "Formation energy: −0.376 eV per atom, from hcp Mg (space group P6_3/mmc) and rhombohedral Sb (space group R-3m).", "Magnetism: no moments survive from a start with parallel spins.", "Band gap (PBE): 0.10 eV, indirect, from Γ to a point near k = (0.42, 0, 0.34). The least direct gap is 1.01 eV, at Γ. Here k is in the reciprocal axes of the conventional cell."]}, "run_times": {"this_calculation": ["PBE single point, 4 runs (5 atoms): from 2 s (320 k-points) to 5 s (100 k-points, spin-polarised) on 4 vCPUs, summing to 12 s.", "PBE relaxation (5 atoms, 196 k-points, 5 steps): 11 s on 4 vCPUs (Intel Xeon).", "PBE single point with band energies, 3 runs (5 atoms, 240 k-points): from 2 s (bands at 42 k-points) to 4 s (bands at 118 k-points) on 4 vCPUs (AMD EPYC), summing to 9 s.", "Together these used 2.1 vCPU-minutes."]}}